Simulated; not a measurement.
{"material": "ZnO with Cd on 8.33% of the cation sites, as a (0001) film at +2% biaxial strain", "series": ["ZnO with 4 X on cation sites, in a cell of 48 formula units, as a film at +2% strain: the element X changes", "ZnO with 4 Cd on cation sites, in a cell of 48 formula units, as a film: the strain changes", "ZnO with n Cd on cation sites, in a cell of 48 formula units, as a film at +2% strain: the number n changes"], "method": "Plane-wave PAW DFT in our DFT code, with static nuclei, in a neutral periodic cell of 48 formula units, Zn44Cd4O48. Structures were searched with the learned potential PET-MAD, which also proposed the steps, and relaxed on r²SCAN+rVV10's forces at the k-point (¼, ¼, ¼). Values in r²SCAN, PBEsol and LDA are each relaxed again in that functional, on its own lattice, and HSE06's are single points on the r²SCAN+rVV10 structures. Energies, gaps and charges are taken on four k-points that include Γ, after a search for lower electronic states, which also tries spin in the main method, and in the others if the gap is narrow. A gap is between the last filled and the first empty level there, a defect's included. The smooth cutoff is centred at 570 eV, or 510 eV in HSE06. The film is a bulk cell with no surfaces, whose plane is held at this strain from the same composition's stress-free wurtzite phase (positive is tensile). Its height is free. The cations are in one fixed quasi-random arrangement. Coordinations are Hoppe's effective ones, with their weighted bond lengths. The layered structure is the wurtzite's own cell, relaxed with each column's mean buckling held at zero, so it needn't be a minimum. Two cells' levels are lined up by the mean electrostatic potential at their O atoms. There is no vibrational, surface or interface energy.", "known_errors": ["The checks against measurements give mean differences, for r²SCAN+rVV10 unless another method is named. Our marks were set beforehand. A value's is in brackets, and changes between compositions or stresses have to be within 50% of their size, with 80% going the right way.", "The lattice constant a, against AlScN and GaScN films: 0.8% off on 13 values (mark 1%); the changes are 31% off; 9 of 9 go the right way. This met our marks.", "The ratio c/a, against AlScN, AlBN, GaScN and ZnMgO films: 0.9% off on 20 values (mark 1.5%); the changes are 33% off; 12 of 12 go the right way. This met our marks.", "The HSE06 gap, against AlScN, AlBN, AlYN and ZnMgO films: 12% off on 13 values (mark 10%); the changes are 39% off; 7 of 8 go the right way. This missed our marks.", "The dopant's share past which rock salt is lower than wurtzite, against where it first appears in films: 33% off on 4 values (mark 25%). This missed our marks. It's 49% against 35 to 40% in AlScN, 37% against 58% in ZnMgO, and 19% against 30% in AlCrN.", "Other dopants weren't checked, nor the effects of vacancies or strain.", "VASP's r²SCAN+rVV10 differs by 1% on 7 energies (of 339 meV per formula unit on average).", "In undoped crystals, on 33 energies (of 350 meV per formula unit on average), the differences from the RPA are 3% for r²SCAN+rVV10, 5% for r²SCAN, 9% for PBEsol, 6% for LDA and 4% for HSE06.", "A doped cell's stress-free phases are searched twice, the second time harder. So a lower form may remain.", "Another quasi-random arrangement of the dopants changed 36 energies between phases by 5% on average, and 27 meV per formula unit at most."], "energy_over_the_wurtzite_phase_meV_per_formula_unit": {"layered hexagonal (held flat)": {"r²SCAN+rVV10": 146.6, "r²SCAN": 150.7, "PBEsol": 152.2, "LDA": 162.5, "HSE06": 185.6, "methods_agree_on_the_sign": "yes"}}, "lowest_of_these": {"r²SCAN+rVV10": "wurtzite", "r²SCAN": "wurtzite", "PBEsol": "wurtzite", "LDA": "wurtzite", "HSE06": "wurtzite"}, "changes": {"from": "ZnO with Cd on 8.33% of the cation sites, as a (0001) film at 0% biaxial strain", "the layered hexagonal (held flat) phase's energy over the wurtzite phase's, in meV per formula unit": {"r²SCAN+rVV10": -95.6, "r²SCAN": -92.3, "PBEsol": -89.2, "LDA": -99.4, "HSE06": -105.4, "methods_agree_on_the_sign": "yes"}, "the wurtzite phase's gap, in eV": {"r²SCAN+rVV10": 0.02, "r²SCAN": 0.03, "PBEsol": 0.03, "LDA": 0.02, "HSE06": 0.02, "methods_agree_on_the_sign": "too close to tell"}, "the wurtzite phase's last filled and first empty levels, in eV": {"HSE06": [-0.09, -0.07]}}, "phases": {"wurtzite": {"search": "PET-MAD relaxed 17 starts, of which 17 kept this phase, and r²SCAN+rVV10 refined 1.", "r²SCAN+rVV10": {"a_A": 3.322, "c_A": 5.111, "c_over_a": 1.539, "mean_u": 0.3924, "least_and_most_buckling_of_a_column_A": [0.44, 0.58], "volume_per_cation_site_A3": 24.42, "by_element": {"Zn": {"coordination": 4.0, "bond_A": 1.983, "bader_charge_e": 1.29}, "Cd": {"coordination": 4.0, "bond_A": 2.181, "bader_charge_e": 1.22}, "O": {"coordination": 3.9, "bond_A": 1.992, "bader_charge_e": -1.28}}, "mean_stress_in_the_plane_GPa": 3.9}, "r²SCAN": {"a_A": 3.332, "c_A": 5.131}, "PBEsol": {"a_A": 3.325, "c_A": 5.137}, "LDA": {"a_A": 3.282, "c_A": 5.073}, "gap_eV": {"r²SCAN+rVV10": 1.06, "r²SCAN": 1.11, "PBEsol": 0.59, "LDA": 0.66, "HSE06": 2.37}}, "layered hexagonal (held flat)": {"r²SCAN+rVV10": {"a_A": 3.322, "c_A": 4.718, "c_over_a": 1.42, "mean_u": 0.5, "least_and_most_buckling_of_a_column_A": [0.0, 0.0], "volume_per_cation_site_A3": 22.54, "by_element": {"Zn": {"coordination": 3.5, "bond_A": 1.929, "bader_charge_e": 1.31}, "Cd": {"coordination": 4.3, "bond_A": 2.159, "bader_charge_e": 1.23}, "O": {"coordination": 3.4, "bond_A": 1.939, "bader_charge_e": -1.3}}, "mean_stress_in_the_plane_GPa": -11.5}, "r²SCAN": {"a_A": 3.332, "c_A": 4.756}, "PBEsol": {"a_A": 3.325, "c_A": 4.766}, "LDA": {"a_A": 3.282, "c_A": 4.694}, "gap_eV": {"r²SCAN+rVV10": 1.27, "r²SCAN": 1.3, "PBEsol": 0.79, "LDA": 0.89, "HSE06": 2.62}, "last_filled_and_first_empty_levels'_shifts_from_the_wurtzite_phase_eV": {"HSE06": [0.11, 0.37]}}}, "r²SCAN+rVV10_structure_of_the_wurtzite_phase": {"cell_A": [[9.965, 0.0, 0.0], [0.0, 11.507, 0.0], [0.0, 0.0, 10.221]], "fractional_positions": {"Zn": "0.9991 0.0019 0.9999; 0.1654 0.2498 0.9987; 0.0016 0.1670 0.2517; 0.1617 0.4156 0.2455; 0.9953 0.0004 0.5012; 0.1617 0.2508 0.5025; 0.9998 0.1671 0.7498; 0.1621 0.4165 0.7555; 0.9983 0.5009 0.0001; 0.1645 0.7495 0.9996; 0.0023 0.6663 0.2515; 0.1624 0.9155 0.2448; 0.9947 0.4996 0.5017; 0.1608 0.7512 0.5013; 0.0005 0.6654 0.7493; 0.1629 0.9165 0.7551; 0.3326 0.9998 0.0020; 0.5007 0.2470 0.0031; 0.3303 0.1696 0.2466; 0.5025 0.4109 0.2476; 0.5052 0.2454 0.4964; 0.3305 0.1637 0.7540; 0.3314 0.5015 0.0071; 0.4981 0.7514 0.9942; 0.3301 0.6721 0.2478; 0.5010 0.9202 0.2460; 0.5034 0.7521 0.5065; 0.3293 0.6719 0.7532; 0.5015 0.9179 0.7537; 0.6682 0.0004 0.9999; 0.8337 0.2491 0.0006; 0.6693 0.1651 0.2496; 0.8370 0.4117 0.2503; 0.6723 0.9989 0.5009; 0.8335 0.2488 0.5003; 0.6696 0.1619 0.7507; 0.8378 0.4143 0.7515; 0.6690 0.4982 0.9992; 0.8370 0.7523 0.9965; 0.8368 0.9206 0.2501; 0.6750 0.4995 0.5020; 0.8356 0.7511 0.5039; 0.6702 0.6700 0.7520; 0.8356 0.9175 0.7507", "Cd": "0.3321 0.9996 0.4943; 0.4995 0.4139 0.7476; 0.3313 0.5015 0.4874; 0.6670 0.6682 0.2460", "O": "0.0004 0.0038 0.1934; 0.1645 0.2505 0.1925; 0.9987 0.1650 0.4468; 0.1478 0.4103 0.4382; 0.0004 0.0015 0.6962; 0.1670 0.2506 0.6981; 0.9997 0.1673 0.9439; 0.1661 0.4173 0.9506; 0.9976 0.5014 0.1941; 0.1641 0.7499 0.1929; 0.9978 0.6644 0.4466; 0.1488 0.9114 0.4381; 0.9999 0.4998 0.6962; 0.1636 0.7527 0.6961; 0.0004 0.6656 0.9434; 0.1653 0.9168 0.9498; 0.3307 0.0017 0.1992; 0.5012 0.2449 0.1970; 0.3310 0.1831 0.4399; 0.5177 0.4101 0.4441; 0.3313 0.9968 0.7099; 0.4999 0.2316 0.6902; 0.3328 0.1668 0.9488; 0.4978 0.4158 0.9631; 0.3335 0.5007 0.2057; 0.4864 0.7587 0.1864; 0.3335 0.6867 0.4415; 0.5166 0.9115 0.4394; 0.3175 0.5085 0.7023; 0.4999 0.7505 0.7021; 0.3313 0.6662 0.9479; 0.5005 0.9192 0.9479; 0.6692 0.0000 0.1938; 0.8354 0.2468 0.1949; 0.6710 0.1630 0.4442; 0.8345 0.4131 0.4445; 0.6684 0.9967 0.6959; 0.8329 0.2489 0.6956; 0.6673 0.1668 0.9453; 0.8346 0.4148 0.9455; 0.6699 0.4855 0.1920; 0.8494 0.7589 0.1894; 0.6686 0.6664 0.4612; 0.8343 0.9145 0.4447; 0.6821 0.5067 0.6961; 0.8365 0.7522 0.6988; 0.6678 0.6668 0.9495; 0.8339 0.9186 0.9445"}}, "run_times": ["one phase's search with PET-MAD, and its r²SCAN+rVV10 relaxations in our DFT code, 2 runs (96 atoms): 58 to 135 s each on 8 vCPUs (AMD EPYC).", "one phase's r²SCAN+rVV10 relaxations in our DFT code as a clamped film, with starts and steps from PET-MAD (96 atoms): 139 s on 8 vCPUs (Intel Xeon).", "one route's r²SCAN+rVV10 relaxations and elastic bands in our DFT code, with starts and steps from PET-MAD (96 atoms): 570 s on 8 vCPUs (AMD EPYC 9755).", "r²SCAN+rVV10 single points in our DFT code, with a search for lower electronic states and Bader charges (96 atoms): 468 s on 8 vCPUs (AMD EPYC 9755).", "the phases, bands and saddle relaxed again in r²SCAN, in our DFT code, with steps from PET-MAD (96 atoms): 462 s on 8 vCPUs (AMD EPYC 9755).", "r²SCAN single points in our DFT code, with a search for lower electronic states (96 atoms): 108 s on 8 vCPUs (AMD EPYC 9755).", "the phases, bands and saddle relaxed again in PBEsol, in our DFT code, with steps from PET-MAD (96 atoms): 366 s on 8 vCPUs (AMD EPYC 9755).", "PBEsol single points in our DFT code, with a search for lower electronic states (96 atoms): 260 s on 8 vCPUs (AMD EPYC 9755).", "the phases, bands and saddle relaxed again in LDA, in our DFT code, with steps from PET-MAD (96 atoms): 370 s on 8 vCPUs (AMD EPYC 9755).", "LDA single points in our DFT code, with a search for lower electronic states (96 atoms): 422 s on 8 vCPUs (AMD EPYC 9755).", "HSE06 single points in our DFT code, with a search for lower electronic states (96 atoms): 31 s on one H100."]}